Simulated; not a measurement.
{"formula": "Ac6CrGe2S14", "space_group": "P1", "property": "electric field gradients and quadrupole couplings", "method": {"name": "r²SCAN+rVV10", "program": "dft", "known_error": "In our tests on 74 crystals, none a known magnet or with a U, 83 quadrupole couplings lay typically 10% from the measured ones, but small ones can be far off, and in four salts with nearly degenerate d orbitals Fe's Mössbauer splittings were mostly 1.6 to 3 times too large."}, "notes": ["The gradients are for atoms at rest. Vzz is the tensor's principal value of largest size. A coupling is the size of eQVzz/h, for the isotope's tabulated quadrupole moment Q (Stone, IAEA, INDC(NDS)-0833, 2021). A site's number counts its element's sites in the structure's order.", "The gradients are those of the magnetic state, whose order, uneven filling of the orbitals or slight distortion can give a site a gradient or an asymmetry that the structure's symmetry forbids. Where it makes a site's atoms differ, the largest is given. An NQR line leaves out the hyperfine field of that order, which would split it.", "The values leave out spin–orbit coupling.", "The remaining notes are on the crystal's structure and ground state.", "Without a U, the gap in r²SCAN+rVV10 of a compound with moments on an open d shell can be several times too narrow.", "r²SCAN+rVV10 can choose the wrong magnetic order, or give one to a crystal that really has none."], "caution": "Some of these results are doubtful; see the notes after them.", "structure": {"cell": {"a": 5.904, "b": 10.535, "c": 10.706, "alpha": 119.08, "beta": 90.53, "gamma": 90.08}, "sites": [["Cr", "1a", 0, 0, 0], ["Ac", "1a", 0.2585, 0.2358, 0.365], ["Ac", "1a", 0.2644, 0.6458, 0.8764], ["Ac", "1a", 0.2674, 0.1212, 0.7705], ["Ac", "1a", 0.7514, 0.3556, 0.1249], ["Ac", "1a", 0.7538, 0.8818, 0.2338], ["Ac", "1a", 0.7584, 0.763, 0.6371], ["Ge", "1a", 0.334, 0.6707, 0.3335], ["Ge", "1a", 0.8445, 0.3309, 0.6695], ["S", "1a", 0.2274, 0.2307, 0.0835], ["S", "1a", 0.2276, 0.9216, 0.1512], ["S", "1a", 0.2483, 0.8291, 0.7396], ["S", "1a", 0.4743, 0.5939, 0.1154], ["S", "1a", 0.4746, 0.3348, 0.6721], ["S", "1a", 0.4773, 0.8919, 0.4734], ["S", "1a", 0.4785, 0.5213, 0.4046], ["S", "1a", 0.7502, 0.1738, 0.2626], ["S", "1a", 0.7712, 0.0764, 0.8486], ["S", "1a", 0.7727, 0.77, 0.9215], ["S", "1a", 0.9648, 0.6661, 0.33], ["S", "1a", 0.9824, 0.1095, 0.5303], ["S", "1a", 0.9853, 0.4781, 0.595], ["S", "1a", 0.9864, 0.409, 0.8882]], "relaxed_in": "r²SCAN+rVV10", "starting_structure": "a guess, made by putting other elements into another crystal's structure, and relaxing or resizing it with learned potentials"}, "values": {"sites": {"Cr": {"Vzz_1e21_V_per_m2": -4.79, "asymmetry": 0.05, "isotope": "53Cr", "quadrupole_coupling_size_MHz": 17.4, "highest_NQR_line_MHz": 8.7}, "Ac1": {"Vzz_1e21_V_per_m2": 19.5, "asymmetry": 0.77}, "Ac2": {"Vzz_1e21_V_per_m2": 18.6, "asymmetry": 0.6}, "Ac3": {"Vzz_1e21_V_per_m2": -18.0, "asymmetry": 0.93}, "Ac4": {"Vzz_1e21_V_per_m2": 23.8, "asymmetry": 0.82}, "Ac5": {"Vzz_1e21_V_per_m2": -22.3, "asymmetry": 0.67}, "Ac6": {"Vzz_1e21_V_per_m2": 20.7, "asymmetry": 0.84}, "Ge1": {"Vzz_1e21_V_per_m2": -2.61, "asymmetry": 0.49, "isotope": "73Ge", "quadrupole_coupling_size_MHz": 12.4, "highest_NQR_line_MHz": 2.02}, "Ge2": {"Vzz_1e21_V_per_m2": -1.77, "asymmetry": 0.05, "isotope": "73Ge", "quadrupole_coupling_size_MHz": 8.38, "highest_NQR_line_MHz": 1.4}, "S1": {"Vzz_1e21_V_per_m2": 4.16, "asymmetry": 0.59, "Vzz_axis": "towards a neighbouring Cr", "isotope": "33S", "quadrupole_coupling_size_MHz": 6.97, "highest_NQR_line_MHz": 3.69}, "S2": {"Vzz_1e21_V_per_m2": 4.08, "asymmetry": 0.06, "Vzz_axis": "towards a neighbouring Cr", "isotope": "33S", "quadrupole_coupling_size_MHz": 6.85, "highest_NQR_line_MHz": 3.43}, "S3": {"Vzz_1e21_V_per_m2": 2.19, "asymmetry": 0.56, "Vzz_axis": "at 30° to its shortest bond (to Cr)", "isotope": "33S", "quadrupole_coupling_size_MHz": 3.68, "highest_NQR_line_MHz": 1.94}, "S4": {"Vzz_1e21_V_per_m2": 13.9, "asymmetry": 0.1, "Vzz_axis": "towards a neighbouring Ge", "isotope": "33S", "quadrupole_coupling_size_MHz": 23.4, "highest_NQR_line_MHz": 11.7}, "S5": {"Vzz_1e21_V_per_m2": 13.3, "asymmetry": 0.03, "Vzz_axis": "along a (towards a neighbouring Ge)", "isotope": "33S", "quadrupole_coupling_size_MHz": 22.3, "highest_NQR_line_MHz": 11.2}, "S6": {"Vzz_1e21_V_per_m2": 14.5, "asymmetry": 0.1, "Vzz_axis": "towards a neighbouring Ge", "isotope": "33S", "quadrupole_coupling_size_MHz": 24.4, "highest_NQR_line_MHz": 12.2}, "S7": {"Vzz_1e21_V_per_m2": 14.2, "asymmetry": 0.06, "Vzz_axis": "towards a neighbouring Ge", "isotope": "33S", "quadrupole_coupling_size_MHz": 23.9, "highest_NQR_line_MHz": 12.0}, "S8": {"Vzz_1e21_V_per_m2": 2.38, "asymmetry": 0.49, "Vzz_axis": "at 29° to its shortest bond (to Cr)", "isotope": "33S", "quadrupole_coupling_size_MHz": 3.99, "highest_NQR_line_MHz": 2.07}, "S9": {"Vzz_1e21_V_per_m2": 4.31, "asymmetry": 0.61, "Vzz_axis": "towards a neighbouring Cr", "isotope": "33S", "quadrupole_coupling_size_MHz": 7.24, "highest_NQR_line_MHz": 3.83}, "S10": {"Vzz_1e21_V_per_m2": 4.29, "asymmetry": 0.1, "Vzz_axis": "towards a neighbouring Cr", "isotope": "33S", "quadrupole_coupling_size_MHz": 7.2, "highest_NQR_line_MHz": 3.6}, "S11": {"Vzz_1e21_V_per_m2": 13.8, "asymmetry": 0.03, "Vzz_axis": "along a (towards a neighbouring Ge)", "isotope": "33S", "quadrupole_coupling_size_MHz": 23.1, "highest_NQR_line_MHz": 11.5}, "S12": {"Vzz_1e21_V_per_m2": 14.5, "asymmetry": 0.05, "Vzz_axis": "towards a neighbouring Ge", "isotope": "33S", "quadrupole_coupling_size_MHz": 24.3, "highest_NQR_line_MHz": 12.1}, "S13": {"Vzz_1e21_V_per_m2": 14.2, "asymmetry": 0.05, "Vzz_axis": "towards a neighbouring Ge", "isotope": "33S", "quadrupole_coupling_size_MHz": 23.8, "highest_NQR_line_MHz": 11.9}, "S14": {"Vzz_1e21_V_per_m2": 14.1, "asymmetry": 0.01, "Vzz_axis": "towards a neighbouring Ge", "isotope": "33S", "quadrupole_coupling_size_MHz": 23.7, "highest_NQR_line_MHz": 11.9}}}, "ground_state": {"method": "r²SCAN+rVV10", "program": "dft", "energy_above_hull_meV_per_atom": 7, "magnetic_order": "antiferromagnetic"}, "notes_on_the_results": {"notes": ["By Löwdin's projections, S12's p orbital along the axis of Vzz holds 1.29 electrons, and the two across it 1.65 each on average; S6's p orbital along the axis of Vzz holds 1.29 electrons, and the two across it 1.65 each on average; S7's p orbital along the axis of Vzz holds 1.29 electrons, and the two across it 1.64 each on average. These counts move charge from anions to cations, so they compare only between sites with like neighbours, and to about 0.03 electron. In our tests such counts followed large changes of a gradient, but not always those of about 10%.", "We haven't compared a gradient at Ac1, Ac2, Ac3, Ac4, Ac5 and Ac6 with measurement, so the known error doesn't cover it.", "Where the asymmetry is near 1, Vzz's sign and axis say little.", "The remaining notes are on the crystal's structure and ground state.", "The crystal's relaxation began in space group P3 with 23 atoms in the primitive cell, and didn't keep that symmetry."]}, "run_times": {"this_property": ["r²SCAN+rVV10 single point with electric field gradients (46 atoms, 48 k-points, spin-polarised): 7.1 min on 16 vCPUs (AMD EPYC).", "r²SCAN+rVV10 single point (46 atoms, 48 k-points, spin-polarised): 33 min on 16 vCPUs (Intel Xeon).", "Together these used 11 vCPU-hours."]}}